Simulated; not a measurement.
{"formula": "K7LiSi8", "space_group": "Pa-3", "property": "spin–orbit splittings at the band edges", "method": {"name": "r²SCAN with spin–orbit coupling", "program": "dft", "known_error": "In our tests on 11 semiconductors with no atom heavier than tellurium, r²SCAN's split-off energies were typically 5% under the measured ones (in Carrier and Wei, arXiv:cond-mat/0403409), while its gaps are usually too narrow, and its spin splittings have had only one test against measurement (Sakano et al., arXiv:1205.3005)."}, "notes": ["The bands, and so the gap, were made self-consistent with spin–orbit coupling, with no atom moved.", "The crystal has an inversion, which with time reversal keeps every level twofold, so no band's spins are split.", "Coordinates of k are in the reciprocal axes of the conventional cell.", "The remaining notes are on the crystal's structure and ground state.", "The gap in r²SCAN is typically 20 to 30% too narrow, by our tests."], "structure": {"cell": {"a": 12.494}, "sites": [["K", "4a", 0, 0, 0], ["K", "24d", 0.0432, 0.226, 0.3107], ["Li", "4b", 0.5, 0.5, 0.5], ["Si", "8c", 0.3043, 0.3043, 0.3043], ["Si", "24d", 0.0534, 0.6983, 0.9318]], "relaxed_in": "r²SCAN", "starting_structure": "a calculated one from the Materials Project"}, "values": {"r²SCAN_gap_without_the_coupling_eV": 2.07, "r²SCAN_gap_with_the_coupling_eV": 2.07, "valence_top_at": "near k = (0.25, 0, 0)", "conduction_bottom_at": "near k = (0.33, 0.33, 0.33)", "valence_spin_splitting_meV": 0, "valence_spin_splitting_coefficient_α_eV_Å": 0, "conduction_spin_splitting_meV": 0, "conduction_spin_splitting_coefficient_α_eV_Å": 0}, "ground_state": {"method": "r²SCAN", "program": "dft", "energy_above_hull_meV_per_atom": 0, "magnetic_order": "none"}, "notes_on_the_results": {"notes": ["Without the coupling, neither edge is a threefold level that lies clear of the other bands, so no split-off energy is given."]}, "run_times": {"this_property": ["r²SCAN+SOC single point with band energies (64 atoms, 2×2×2 k-mesh, with a search for the band edges over many further k-points): 75 s on 16 vCPUs (AMD EPYC)."]}}